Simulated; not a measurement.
{"formula": "C16H10F4I2N6O2", "space_group": "P-1", "property": "electric field gradients and quadrupole couplings", "method": {"name": "r²SCAN+rVV10", "program": "dft", "known_error": "In our tests on 74 crystals, 83 quadrupole couplings of various elements lay typically 10% from the measured ones, and within 25% four times in five, though small ones can be far off."}, "notes": ["The gradients are for atoms at rest. Vzz is the tensor's principal value of largest size. A coupling is the size of eQVzz/h, for the isotope's tabulated quadrupole moment Q (Stone, IAEA, INDC(NDS)-0833, 2021). A site's number counts its element's sites in the structure's order.", "Spin–orbit coupling is left out, which can move the gradients at and beside I. In our tests it moved some heavy elements' by next to nothing, and Bi's in Bi₂Se₃ by over half.", "Our tests had no ²H, and no ¹⁴N in a molecule. Where water or a CH₃, NH₃ or NH₄ group turns, a measured coupling is an average, and can be far smaller.", "The remaining notes are on the crystal's structure and ground state.", "In a crystal of molecules, the gap in r²SCAN+rVV10 was typically 35 to 45% narrower than by G₀W₀ in our tests."], "caution": "The crystal's structure or ground state is in some doubt; see the notes after the results.", "structure": {"cell": {"a": 5.17, "b": 5.736, "c": 15.896, "alpha": 85.12, "beta": 91.2, "gamma": 77.69}, "sites": [["C", "2i", 0.0008, 0.4564, 0.4166], ["C", "2i", 0.0514, 0.8594, 0.8723], ["C", "2i", 0.1544, 0.0357, 0.8275], ["C", "2i", 0.1346, 0.6652, 0.5267], ["C", "2i", 0.138, 0.6233, 0.442], ["C", "2i", 0.1793, 0.0726, 0.0727], ["C", "2i", 0.3574, 0.57, 0.8193], ["C", "2i", 0.4603, 0.746, 0.7742], ["H", "2i", 0.0693, 0.2236, 0.8325], ["H", "2i", 0.1879, 0.4234, 0.0486], ["H", "2i", 0.4328, 0.2218, -0.0009], ["H", "2i", 0.4446, 0.3818, 0.8161], ["H", "2i", 0.3726, 0.303, 0.2656], ["O", "2i", 0.2699, 0.8584, 0.0628], ["N", "2i", 0.1512, 0.6261, 0.8676], ["N", "2i", 0.2746, 0.254, 0.0375], ["N", "2i", 0.359, 0.9783, 0.7777], ["I", "2i", 0.3476, 0.796, 0.3552], ["F", "2i", -0.0096, 0.4139, 0.3352], ["F", "2i", 0.2665, 0.8204, 0.5556]], "relaxed_in": "r²SCAN+rVV10", "starting_structure": "a measured one from the Crystallography Open Database"}, "values": {"sites": {"C1": {"Vzz_1e21_V_per_m2": 4.1, "asymmetry": 0.52}, "C2": {"Vzz_1e21_V_per_m2": 2.46, "asymmetry": 0.55}, "C3": {"Vzz_1e21_V_per_m2": 3.35, "asymmetry": 0.65}, "C4": {"Vzz_1e21_V_per_m2": 3.93, "asymmetry": 0.56}, "C5": {"Vzz_1e21_V_per_m2": -1.57, "asymmetry": 0.69}, "C6": {"Vzz_1e21_V_per_m2": 3.49, "asymmetry": 0.27}, "C7": {"Vzz_1e21_V_per_m2": 3.31, "asymmetry": 0.62}, "C8": {"Vzz_1e21_V_per_m2": 3.34, "asymmetry": 0.58}, "H1": {"Vzz_1e21_V_per_m2": 2.75, "asymmetry": 0.06, "isotope": "2H", "quadrupole_coupling_size_MHz": 0.19, "highest_NQR_line_MHz": 0.145}, "H2": {"Vzz_1e21_V_per_m2": 3.54, "asymmetry": 0.14, "isotope": "2H", "quadrupole_coupling_size_MHz": 0.245, "highest_NQR_line_MHz": 0.192}, "H3": {"Vzz_1e21_V_per_m2": 2.89, "asymmetry": 0.19, "isotope": "2H", "quadrupole_coupling_size_MHz": 0.2, "highest_NQR_line_MHz": 0.159}, "H4": {"Vzz_1e21_V_per_m2": 2.75, "asymmetry": 0.09, "isotope": "2H", "quadrupole_coupling_size_MHz": 0.19, "highest_NQR_line_MHz": 0.147}, "H5": {"Vzz_1e21_V_per_m2": 2.77, "asymmetry": 0.07, "isotope": "2H", "quadrupole_coupling_size_MHz": 0.192, "highest_NQR_line_MHz": 0.147}, "O": {"Vzz_1e21_V_per_m2": -13.8, "asymmetry": 0.46, "isotope": "17O", "quadrupole_coupling_size_MHz": 8.54, "highest_NQR_line_MHz": 2.47}, "N1": {"Vzz_1e21_V_per_m2": -10.4, "asymmetry": 0.47, "isotope": "14N", "quadrupole_coupling_size_MHz": 5.13, "highest_NQR_line_MHz": 4.45}, "N2": {"Vzz_1e21_V_per_m2": -5.98, "asymmetry": 0.31, "isotope": "14N", "quadrupole_coupling_size_MHz": 2.96, "highest_NQR_line_MHz": 2.44}, "N3": {"Vzz_1e21_V_per_m2": -9.69, "asymmetry": 0.46, "isotope": "14N", "quadrupole_coupling_size_MHz": 4.79, "highest_NQR_line_MHz": 4.14}, "I": {"Vzz_1e21_V_per_m2": 129, "asymmetry": 0.09, "Vzz_axis": "towards a neighbouring C", "isotope": "127I", "quadrupole_coupling_size_MHz": 2144, "highest_NQR_line_MHz": 642}, "F1": {"Vzz_1e21_V_per_m2": 28.3, "asymmetry": 0.14}, "F2": {"Vzz_1e21_V_per_m2": 28.4, "asymmetry": 0.16}}}, "ground_state": {"method": "r²SCAN+rVV10", "program": "dft", "energy_above_hull_meV_per_atom": 314, "magnetic_order": "none"}, "notes_on_the_results": {"notes": ["By Löwdin's projections, I's p orbital along the axis of Vzz holds 1.00 electrons, and the two across it 1.94 each on average. These counts move charge from anions to cations, so they compare only between sites with like neighbours, and to about 0.03 electron. In our tests such counts followed large changes of a gradient, but not always those of about 10%.", "The remaining notes are on the crystal's structure and ground state.", "Its volume ends 8% smaller and its cell's a ends 8% shorter than in the measured structure from which it began. The calculation leaves out thermal and zero-point expansion."]}, "run_times": {"this_property": ["r²SCAN+rVV10 single point with electric field gradients (40 atoms, 96 k-points): 33 s on 16 vCPUs (Intel Xeon).", "r²SCAN+rVV10 single point (40 atoms, 96 k-points): 31 s on 16 vCPUs (AMD EPYC).", "Together these used 17 vCPU-minutes."]}}